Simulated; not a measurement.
{"step": "SiBrI2* → SiI2* + Br*", "face": "C49-TiSi₂(021)", "about": "Part of a network of reactions for the thermal atomic layer deposition of TiSi2 on itself. The slab was cut from the crystal at rev-vdW-DF2's lattice (a = 3.537, b = 13.585, c = 3.572 Å), and is 8.6 Å thick, with its lowest 56% of atoms held and Si outermost. In rev-vdW-DF2 it had the lowest surface energy, by only 0.1%, of 34 endings of 9 low-index faces that aren't polar, each in its smallest cell, at chemical potentials midway between those of the film's equilibria with its two neighbouring solids. In rev-vdW-DF2's tests of this slab with Cl, CO and an adatom, a finer k-mesh than the energies' moved an energy of adsorption by up to 0.010 eV (0.7%), a wider cell (where the site was the same) by 0.01 eV (0.8%), and more held layers by 0.04 eV (3.3%), where the percentages are of those energies' mean size. By rev-vdW-DF2's static energies this ending would take up more Si even at the film's Si-poor limit, so a lone fragment here binds to a face that would probably be partly covered. The solid TiSi2 of a cycle's reactions is the usual form, against which this one's static energy is -0.015 eV an atom in rev-vdW-DF2. The film is taken to be this form of the crystal, though it may grow in another, or be amorphous.", "method": "Plane-wave PAW DFT in our DFT code. rev-vdW-DF2 made the structures and vibrations, from starts that learned potentials proposed, and r²SCAN+rVV10, optB88-vdW and RPBE are single points on those structures. optB88-vdW is close kin to rev-vdW-DF2, so their agreement shows little, and RPBE has no dispersion, so it binds large fragments too weakly. A star marks what is adsorbed. Each fragment is alone in its cell on a clean face, where a film that grows is crowded and rough. Energies are electronic, with no zero-point energy unless they say so. The slab is Ti30Si60, with its lowest 50 atoms held, in a cell of 1.36 nm² by 25 Å, with a dipole correction. Its k-mesh is 2×2 shifted for structures and 3×3 for energies, which are extrapolated from a Gaussian smearing of 0.2 eV. Each energy had a search for lower electronic states. rev-vdW-DF2's also tested for a magnet, and the other methods have spin only where it found one. Wavenumbers are with the slab held still, so by the reduced mass the stretch of a bond to one of its atoms is too low, by up to about half where that atom is much the lighter. Reactants and products are each at their lowest found, and apart, from runs that aren't among those timed here. Atoms count as bonded within 1.22 times the sum of their covalent radii plus 0.1 Å, and hollows of different stacking aren't told apart.", "search": "The learned potential PET-MAD began 18 scans and 40 guesses with the bonds half made, and refined the lowest, which it also tried at 24 other places. Another learned potential climbed from 32 copies of the lowest tops. A second search began from a low pose of SiBrI2* that DFT had relaxed. DFT tried 3 of the lowest paths, and a lower one may exist. Moves between sites and conformers are taken to be faster than the step. One calculator jumped between all these structures, which is the likely cause of any warning on its trajectory's energy.", "known_errors": ["Against 15 barriers of small molecules on Ru, Rh, Ir and NiAl, derived from measurements (three are those of functionals that match molecular beams, one of them RPBE), the mean absolute error was 0.41 eV (46% of the mean size) in rev-vdW-DF2, 0.50 (55%) in r²SCAN+rVV10, 0.35 (39%) in optB88-vdW and 0.16 (18%) in RPBE. On average rev-vdW-DF2 put the 7 from the gas 0.56 eV (77%) too low, the 5 splittings on the surface 0.29 eV (31%) too low and the 3 recombinations 0.28 eV (22%) too high. In rev-vdW-DF2, 29 differences between them of over 0.2 eV (0.87 on average) were 58% off, and 86% had the right sign. So rev-vdW-DF2 missed our pass mark (0.2 eV and 25%, with differences under 50% off and 85% right in sign). RPBE met it. Trends between faces are barely tested. No measured case had a halogen, a precursor or a large ligand, or was on Mo or a silicide.", "A random 162 steps were searched again on PET-MAD alone, about three times as hard and from another seed. In rev-vdW-DF2 its top was over 0.1 eV lower (about 14% of a typical barrier) in 24, and that much higher in 11. Only 10 of the lower ones were converged saddles that lead to the products, and those were at most 0.5 eV lower.", "As a test of the program alone, VASP made r²SCAN+rVV10 single points on the same structures for 1099 steps of smaller fragments without spin. Its barriers differed from our DFT code's by a mean 0.004 eV (0.6% of their mean size), and by at most 0.03."], "outcome": "The top is a saddle that was converged on DFT's forces, with a negative curvature along its mode. DFT relaxations from its two sides gave the structures before and after it. Those could stop at 0.05 eV/Å, so either may be a shelf and no true minimum.", "top_above_the_reactants_eV": {"rev-vdW-DF2": 0.39, "r²SCAN+rVV10": 0.53, "optB88-vdW": 0.36, "RPBE": 0.48, "range": "0.17 eV, 39% of their mean size (0.17 eV without RPBE)"}, "rates": {"about": "By transition-state theory, at kT/h over the highest in free energy of the top and the two sides, with no tunnelling, diffusion or count of equivalent paths. Where two fragments meet, a constant is per site, and is to be multiplied by both coverages. The adsorbate's atoms vibrate harmonically on a rigid slab, with imaginary modes and those under 50 cm⁻¹ raised to that, which understates the entropy of what is loosely bound.", "°C": [200, 300, 400], "forward": {"rev-vdW-DF2_zero_point_change_to_the_top_eV": -0.03, "rev-vdW-DF2_prefactor_over_the_top_at_300_°C_per_s": "7.4e+12", "log10_rate_constant_per_s": {"rev-vdW-DF2": [9.0, 9.7, 10.2], "r²SCAN+rVV10": [7.4, 8.4, 9.1], "optB88-vdW": [9.2, 9.9, 10.4], "RPBE": [8.0, 8.8, 9.5], "range": [1.8, 1.5, 1.3], "range_without_RPBE": [1.8, 1.5, 1.3]}}, "backward": {"rev-vdW-DF2_zero_point_change_to_the_top_eV": -0.02, "rev-vdW-DF2_prefactor_over_the_top_at_300_°C_per_s": "3.9e+12", "log10_rate_constant_per_s": {"rev-vdW-DF2": [3.3, 5.0, 6.1], "r²SCAN+rVV10": [1.0, 3.0, 4.5], "optB88-vdW": [3.5, 5.1, 6.2], "RPBE": [0.3, 2.5, 4.0], "range": [3.2, 2.6, 2.2], "range_without_RPBE": [2.5, 2.1, 1.7]}}}, "in_rev-vdW-DF2": {"apart": {"SiBrI2*": "Si to 1 Si and 1 Ti; I to 1 Si and 2 Ti; I to 1 Si and 1 Ti", "Br*": "Br to 1 Si and 1 Ti", "SiI2*": "I to 1 Si and 1 Ti; Si to 1 Si and 1 Ti"}, "along_the_path": {"before": {"eV_against_the_top_on_the_structures_mesh": -0.4, "parting_Br1–Si2_Å": 2.28, "bonded": "Si to 1 Si and 1 Ti; I to 1 Si and 2 Ti; I to 1 Si and 1 Ti"}, "top": {"eV_against_the_top_on_the_structures_mesh": 0.0, "parting_Br1–Si2_Å": 2.63, "bonded": "Br to 1 Si; Si to 1 Si and 1 Ti; I to 1 Si and 2 Ti; I to 1 Si and 1 Ti"}, "after": {"eV_against_the_top_on_the_structures_mesh": -0.27, "parting_Br1–Si2_Å": 3.47, "bonded": "Br to 1 Si; Si to 1 Si and 1 Ti; I to 1 Si and 2 Ti; I to 1 Si and 1 Ti"}}, "at_the_top": {"bonds_to_the_slab_Å": {"Br1–Si(s)": [2.68], "Si2–Ti(s)": [2.71], "Si2–Si(s)": [2.73], "I3–Ti(s)": [2.83, 3.09], "I3–Si(s)": [2.88], "I4–Si(s)": [2.59], "I4–Ti(s)": [2.96]}, "own_bonds_Å": {"Br1–Si2": 2.63, "Si2–I3": 2.9, "Si2–I4": 2.94}, "bader_charge_e": -0.95, "bader_charges_e": {"Br1": -0.51, "Si2": 0.31, "I3": -0.38, "I4": -0.37}, "work_function_eV": {"clean": 4.95, "with_it": 4.75}, "d_band_centre_of_the_bonded_atoms_when_clean_eV": 1.01, "largest_move_of_a_slab_atom_Å": 1.19, "wavenumbers_cm-1": "77i 31 52 56 63 76 79 100 113 158 178 223", "structure_Å": "Br1 0.00 0.00 2.35; Si2 0.98 2.30 1.51; I3 3.62 1.12 1.32; I4 -1.61 3.70 1.61; Si(s) 0.22 0.39 -0.29; Ti(s) 1.96 2.29 -1.02; Ti(s) 4.66 -0.03 -1.04; Si(s) 5.20 3.31 0.30; Ti(s) -0.67 4.68 -1.02; Si(s) -2.44 2.59 -0.57"}}, "doubts": ["Some of these results are doubtful; see the notes after them."], "notes_on_the_results": {"doubts": ["SiBrI2* moves an atom of the slab by 1.19 Å, so it doesn't simply lie on the face as that was cut.", "The top moves an atom of the slab by 1.19 Å, so it doesn't simply lie on the face as that was cut."]}, "run_times": ["a search for a fragment's poses with the learned potential PET-MAD (94 atoms): 722 s on 16 vCPUs (Intel Xeon).", "a search for a step's saddles with the learned potential PET-MAD, 2 runs (94 atoms): 1,074 to 3,236 s each on 16 vCPUs (Intel Xeon).", "rev-vdW-DF2 search for a saddle and its ends in our DFT code, with the learned potential PET-MAD choosing the steps, 3 runs (94 atoms): 570 to 2,886 s each on 16 vCPUs (AMD EPYC, Intel Xeon).", "rev-vdW-DF2 relaxation of a slab in our DFT code (90 atoms): 52 s on 16 vCPUs (Intel Xeon).", "rev-vdW-DF2 single point on a slab in our DFT code, with a search for lower electronic states, 3 runs (90 to 94 atoms): 31 to 530 s each on 16 vCPUs (AMD EPYC, Intel Xeon).", "r²SCAN+rVV10 single point on a slab in our DFT code, with a search for lower electronic states, 2 runs (90 to 94 atoms): 118 to 119 s each on 16 vCPUs (AMD EPYC).", "optB88-vdW single point on a slab in our DFT code, with a search for lower electronic states, 2 runs (90 to 94 atoms): 33 to 59 s each on 16 vCPUs (AMD EPYC).", "RPBE single point on a slab in our DFT code, with a search for lower electronic states, 2 runs (90 to 94 atoms): 39 to 44 s each on 16 vCPUs (AMD EPYC).", "searches for saddles and their ends with a learned potential, and not DFT (94 atoms): 17 s on one shared H100.", "rev-vdW-DF2 force constants of an adsorbate by finite differences in our DFT code (94 atoms): 310 s on 16 vCPUs (AMD EPYC)."]}